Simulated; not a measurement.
{"formula": "CaRh6SiSb3", "space_group": "P-6m2", "property": "optical response and colour of a metal", "method": {"name": "r²SCAN", "program": "dft", "known_error": "In our tests on 21 metals, its reflectance near 633 nm missed the measured one by 4 percentage points in the median, but by 19 to 28 in copper, TiN and AuAl₂, and in an earlier test by 38 in VN."}, "notes": ["The spectrum is that of independent particles, without local fields or spin–orbit coupling. The free electrons' damping isn't calculated, but taken as 0.1 eV. The transitions between bands are smeared by 0.1 eV, and their lifetimes, which would smooth peaks and dips, are left out.", "A reflectance is a flat surface's at normal incidence, and the colour is that of its mirror reflection in daylight. They and ε are means over polarisations. The film is free-standing and has that mean ε, and the sunlight is AM1.5G. The sphere is far smaller than the wavelength, and a value for a range is a mean over photon energy. The dip is the lowest clear local minimum from 390 to 750 nm, and its place is only rough.", "The lowest plasmon is taken as the first energy at which ε₁ rises through zero with an ε₂ under 2, or under 5 if that zero is sharp. The strongest peak of energy loss can lie far higher. Over 8 eV ε₁ often grazes zero, so the plasmon can be many eV wide, and another zero could have counted. Its energy hasn't been tested against measurement."], "values": {"unscreened_plasma_energy_of_free_electrons_eV": 3.06, "least_unscreened_plasma_energy_over_polarisations_eV": 2.94, "polarisation_of_plasmon_and_onset": "none, as they are those of the mean ε", "lowest_plasmon_eV": 19.24, "interband_onset_eV": null, "reflectance_percent": {"450 nm": 53, "550 nm": 49, "633 nm": 50, "650 nm": 51}, "permittivity_at_633_nm": {"ε1": 4.1, "ε2": 19}, "dip_in_reflectance": {"wavelength_nm": 560, "reflectance_percent": 49}, "interband_ε2": {"0.5 eV": 36, "0.75 eV": 29, "1 eV": 22, "1.25 eV": 26, "1.5 eV": 25, "2 eV": 19, "3 eV": 14, "5 eV": 7.8}, "colour_CIELAB": {"L*": 76, "a*": 0, "b*": -3, "C*": 3}, "sunlight_absorbed_by_an_opaque_piece_percent": 47, "daylight_through_a_10_nm_film_percent": 23, "width_of_hyperbolic_range_eV": 0.0, "absorption_of_a_small_sphere_in_water_um2_per_um3": {"400 to 700 nm": 14, "700 to 1350 nm": 4.7}, "mean_interband_ε2_from_800_to_2500_nm": 27}, "structure": {"cell": {"a": 7.466, "c": 3.887}, "sites": [["Ca", "1a", 0, 0, 0], ["Rh", "3j", 0.5256, 0.4744, 0], ["Rh", "3k", 0.21, 0.79, 0.5], ["Si", "1c", "1/3", "2/3", 0], ["Sb", "3k", 0.811, 0.189, 0.5]], "relaxed_in": "r²SCAN", "starting_structure": "a calculated one from the Open Quantum Materials Database"}, "ground_state": {"method": "r²SCAN", "program": "dft", "energy_above_hull_meV_per_atom": 0, "magnetic_order": "none"}, "notes_on_the_results": {"notes": ["The free electrons' plasma energy is 3.06 eV (3.1 across c and 2.9 along c). The mean ε₁ first rises through zero at 0.73 eV, but with an ε₂ of 32 that is too damped to count as a plasmon. The lowest zero that is sharp, or has little loss, is the plasmon at 19.24 eV.", "The mean ε₂ of the transitions between bands is already over 1 at 0.3 eV, the lowest energy that is looked at, so no onset is given. A clear window, in which it stays under 1 just above the plasmon, is looked for only where the plasmon lies under 5 eV.", "At 633 nm, depending on the polarisation, it reflects 49% across c and 51% along c, a contrast of 2 points.", "The absorption of a small sphere of it in water has no strong, clear peak between 0.5 and 5 eV, but rises to 57 μm² per μm³ by 5 eV. The sphere's plasmon needs ε₁ near −3.5 and a small ε₂.", "From 6.43 eV to 7.13 eV, ε₁ is negative for one polarisation and positive for another, and that is the widest of several such stretches. But to count as hyperbolic it has to be larger in size than ε₂ in both, and no such range is 0.05 eV wide. Within that stretch it comes nearest at 6.67 eV, where ε is 0.56 + 6.5i across c and −0.55 + 6.5i along c."]}, "run_times": {"this_property": ["r²SCAN single point with independent-particle optics (11 atoms, 396 k-points, 174 bands, k·p interpolation between the k-points): 93 s on 4 vCPUs (AMD EPYC)."]}}